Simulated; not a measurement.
{"formula": "Sr3InN3", "space_group": "P6_3/m", "property": "orbital make-up of the electronic states", "method": {"name": "r²SCAN, with Löwdin's projections of the states", "program": "our DFT code", "known_error": "In our tests on 61 crystals, our DFT code and VASP agreed within 0.05 eV on a centre and 1 point on a share nine times in ten, but another choice of orbitals often changes a share by 10 to 60% of itself, and typically moves a centre by 0.1 eV, or by 0.3 for an early metal's d and 0.7 for a metal's p."}, "notes": ["Our DFT code projects the states on free atoms' orbitals, made orthogonal by Löwdin's method, and our own script averages over energy, so counts and shares are approximate.", "A shell's centre is the mean energy of the middle 80% of its filled states, over all its element's atoms, and its marks are the means around their 10% and 90% points. Its count includes its share of the bonds, so a formally empty shell has one too.", "Energies are from the valence-band top, and states are counted down to −12 eV, or −17 for In 5s. A shell may have gaps between its marks, so its centre is a mean and needn't be a level. Weight in a distant band can pull a mark far out, and the centre too.", "The shares of the highest filled and the lowest empty state are means over any states that are degenerate with them. Those within 0.3 eV can differ, since a flatter band nearby can outweigh that state.", "The empty d shell of Sr is projected on for the shares, and not for the counts.", "The d shell of Sr is wide enough to take in part of the neighbours' states, so its weight in the filled states can be too high.", "These states are calculated without spin–orbit coupling, which would split In 5p."], "caution": "Some of these results are doubtful; see the notes after them.", "structure": {"cell": {"a": 7.791, "c": 5.442}, "sites": [["Sr", "6h", 0.3489, 0.0692, 0.25], ["In", "2c", "1/3", "2/3", 0.25], ["N", "6h", 0.0769, 0.6949, 0.25]], "relaxed_in": "r²SCAN", "starting_structure": "a calculated one from the Alexandria database"}, "values": {"filled_shells": {"In 5s": {"electrons_per_atom": 1.0, "centre_eV": -5.84, "lower_mark_eV": -13.3, "upper_mark_eV": -4.1}, "In 5p": {"electrons_per_atom": 1.5, "centre_eV": -3.48, "lower_mark_eV": -11.6, "upper_mark_eV": -1.3}, "N 2p": {"electrons_per_atom": 4.5, "centre_eV": -1.05, "lower_mark_eV": -2.7, "upper_mark_eV": -0.3}}, "shares_within_0.3_eV_of_the_valence_band_top_percent": {"N 2p": 86, "Sr 4d": 9, "the rest": 5}, "shares_within_0.3_eV_of_the_conduction_band_bottom_percent": {"N 2p": 19, "Sr 4d": 18, "In 5s": 3, "the rest": 60}, "shares_of_the_highest_filled_state_percent": {"N 2p": 91, "Sr 4d": 5, "the rest": 4}, "shares_of_the_lowest_empty_state_percent": {"Sr 4d": 17, "N 2p": 12, "In 5s": 3, "the rest": 68}}, "ground_state": {"method": "r²SCAN", "program": "our DFT code", "energy_above_hull_meV_per_atom": 71, "magnetic_order": "none"}, "notes_on_the_results": {"notes": ["What a shell has below the lowest energy that is counted, as in the 2s bands of N, O and F, is left out, so its count can be short. That limit may run through a band here, so the marks and centres of In 5p may depend on it.", "The rest of the states lies in shells that aren't named, such as most elements' outer s, or in no orbital, as between the atoms. At the conduction-band bottom it is so large that the named shells are a poor description. Most metals' empty p shells aren't projected on, so their neighbours' counts and shares take in part of that weight.", "The remaining notes are on the crystal's structure and ground state.", "At its size, the gap in r²SCAN is typically 20 to 40% too narrow, by our tests, and can be under half the real one."]}, "run_times": {"this_property": ["Our DFT code, r²SCAN single point with density of states, 2 runs (14 atoms, 150 k-points, 810-point k-mesh for the density of states): 17 to 20 s each on 16 vCPUs (AMD EPYC).", "Of these, the runs added for the analysis of the shells (methods run: r²SCAN) used 4.5 vCPU-minutes.", "Of these, the runs added for the analysis of the band edges (methods run: r²SCAN) used 5.3 vCPU-minutes.", "A calculation may also rest on runs that weren't added for it."]}}